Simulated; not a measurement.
{"formula": "MgCdSe2", "space_group": "P-4m2", "property": "lattice thermal conductivity", "of": {"temperature_K": 600}, "method": {"name": "the phonons' Boltzmann equation with three-phonon, four-phonon and isotope scattering, and wave-like tunnelling between branches, on forces from r²SCAN+rVV10", "program": "The DFT code, phono3py 4.13 and FourPhonon 1.3, with our own scripts for the force constants", "known_error": "In our tests near 300 K, some in PBEsol, crystals that were too anharmonic for this method or had imaginary modes came out at 0.3 to 4 times the measured value."}, "notes": ["Mg and Cd are ordered here on sites with like surroundings, over which a real sample may mix them at random. The conductivity is the ordered model's. Scattering by disorder is left out, so the disordered alloy's may be several times lower, above all where it mixes unlike masses.", "Wavevectors q are in the reciprocal axes of the conventional cell.", "The remaining notes are on the crystal's structure and ground state.", "The gap in r²SCAN+rVV10 is typically 20 to 30% too narrow, by our tests."], "caution": "Some of these results are doubtful; see the notes after them.", "values": {"conductivity_W_per_m_K": null}, "structure": {"cell": {"a": 4.263, "c": 5.982}, "sites": [["Mg", "1a", 0, 0, 0], ["Cd", "1c", 0.5, 0.5, 0.5], ["Se", "2g", 0, 0.5, 0.2389]], "relaxed_in": "r²SCAN+rVV10", "starting_structure": "a calculated one, made by putting other elements into a structure from the Materials Project or the Crystallography Open Database and relaxing it with the learned potential PET-OMat"}, "ground_state": {"method": "r²SCAN+rVV10", "program": "dft", "energy_above_hull_meV_per_atom": 14, "magnetic_order": "none"}, "notes_on_the_results": {"notes": ["The conductivity isn't settled, since in displacements as large as thermal motion's at 600 K the cubic forces are 31.7% of the harmonic ones, and we trust force constants of the lattice at rest only up to 30%. Its phonons' widths are on average 3.3% of their frequencies. The fitted force constants give no imaginary phonon.", "The solution itself came to 2.88 W/(m K), as a mean over directions. That and the figures below may be far off, and count as no values. In our tests, crystals that were too anharmonic mostly came out at 0.4 to 0.9 times their measured conductivities, but CuI at 4 times. The force constants were fitted to the forces in 128 randomly displaced supercells, with Born charges found by perturbation theory with r²SCAN.", "By direction, the solution came to 3.03 W/(m K) in the plane of a and b, and 2.56 along c.", "The heat capacity is 1.50 MJ/(m³ K). In displacements as large as classical thermal motion's, the cubic forces are 32% of the harmonic ones. The strongest bonds set that figure, which says little of a loosely held atom. Over all the modes, most of which carry little heat, the phonons' widths are on average 3.3% of their frequencies, and would be 1.7% without four-phonon scattering. Four-phonon collisions make 33% of the scattering of those that carry the heat.", "Half of the heat is carried by phonons below 34 cm⁻¹, and nine tenths below 88, in a spectrum that reaches 322 and whose widest gap runs from 200 to 263. Half is carried by free paths of over 32 nm, in modes that hold 1.4% of the heat capacity. Half is carried by phonons that are faster than 1.9 km/s, and half by those that live longer than 16 ps. These medians follow whichever modes still carry the heat, so more scattering can raise them.", "By frequency, in steps of 20 cm⁻¹ from zero, the shares of the heat are 25, 34, 18, 9, 6 and 3%, with 5% above 120. By branch, counted from the lowest at each wavevector, the first 6 carry 24, 34, 22, 10, 9 and 1%, and the other 6 together 1%.", "These are the 8 modes with the largest shares of the heat on this mesh of 3,757 wavevectors, each with its number of equivalent wavevectors, its frequency, speed and lifetime, and their joint share: branch 3 at q = (1/17, 0, 0), ×4, 19 cm⁻¹, 4.0 km/s, 89 ps, 4.1%; branch 3 at q = (1/17, 0, 1/13), ×8, 28 cm⁻¹, 4.2 km/s, 33 ps, 2.7%; branch 2 at q = (1/17, 0, 0), ×4, 11 cm⁻¹, 2.3 km/s, 160 ps, 2.4%; branch 2 at q = (0, 0, 1/13), ×2, 9 cm⁻¹, 2.2 km/s, 340 ps, 2.1%; branch 1 at q = (0, 0, 1/13), ×2, 9 cm⁻¹, 2.2 km/s, 340 ps, 2.1%; branch 2 at q = (1/17, 0, 1/13), ×8, 11 cm⁻¹, 1.9 km/s, 120 ps, 2.0%; branch 3 at q = (1/17, 1/17, 1/13), ×8, 31 cm⁻¹, 3.7 km/s, 27 ps, 1.6%; branch 3 at q = (0, 0, 1/13), ×2, 16 cm⁻¹, 3.7 km/s, 86 ps, 1.5%. The modes nearest Γ also stand for the longer waves that the mesh misses, so their shares, and those of the lowest frequencies, depend on the mesh. The four-phonon rates are sampled at random, so the lifetime and share of a mode that is scattered mostly that way can be far off.", "It would be 59% higher without four-phonon scattering, 1% higher with one isotope of each element, and 2% lower by relaxation times, which treat every collision as resisting the flow. Tunnelling between modes gives 3% of it, or 0.10 W/(m K), which is left out of the shares of the heat above. Our own correction for the longest sound waves, which phono3py's mesh samples poorly, gives 10% of the conductivity. In grains of 100 nm, whose walls scatter every phonon, it is 1.96 W/(m K), or 68% as much. Of the heat in those grains, tunnelling aside, half is carried below 43 cm⁻¹ and nine tenths below 104, and the lowest three branches carry 70%. With the bulk crystal's tunnelling, the conductivity within such a grain is 2.17 W/(m K) along a, 2.17 along b and 1.55 along c. Tunnelling isn't calculated again for the mean values without four-phonon scattering, with one isotope of each element and in grains, but is held at 0.10 W/(m K).", "By the fitted force constants, the lowest optical mode at Γ is 59 cm⁻¹, moving the atoms mostly perpendicular to c, with 54% of its kinetic energy on Se, 30% on Cd and 16% on Mg; and the lowest mode of the waves that double the cell, at R, is 34 cm⁻¹, moving the atoms mostly perpendicular to c, with 66% of its kinetic energy on Cd and 34% on Se. Under 40 cm⁻¹ the fit can be off by tens of cm⁻¹, and can hide a weak instability.", "A separate calculation of its harmonic spectrum, by frozen waves, found no imaginary mode at its own wavevectors."]}, "run_times": {"this_property": ["Drawing of randomly displaced supercells: 1 s on 4 vCPUs (AMD EPYC).", "r²SCAN+rVV10 single point, 62 runs: from 8 s (32 atoms, 2×2×2 k-mesh) to 44 s (32 atoms, 3×3×3 k-mesh) on 16 vCPUs (AMD EPYC), summing to 13 min.", "r²SCAN+rVV10 single point, 70 runs: from 10 s (16 atoms, 2×2×2 k-mesh) to 38 s (28 atoms, 2×2×2 k-mesh) on 4 vCPUs, summing to 24 min.", "r²SCAN DFPT permittivity and Born charges with their ground state (4 atoms, 150 k-points, further k-points of its own for the field's response): 29 s on 4 vCPUs (AMD EPYC).", "phono3py and FourPhonon, phonon Boltzmann transport with three-phonon scattering and randomly sampled four-phonon processes, after a fit of force constants to given forces (4 atoms, 3,757 three-phonon q-points): 1.9 min on 16 vCPUs (AMD EPYC).", "Together these used 5.6 vCPU-hours."]}}